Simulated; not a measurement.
{"formula": "Mg5Pt6Ag", "space_group": "Immm", "property": "electric field gradients and quadrupole couplings", "method": {"name": "r²SCAN", "program": "dft", "known_error": "These runs use's own PAW data, which differ from the ground state's."}, "notes": ["The gradients are for atoms at rest. Vzz is the tensor's principal value of largest size. A coupling is the size of eQVzz/h, for the isotope's tabulated quadrupole moment Q (Stone, IAEA, INDC(NDS)-0833, 2021). A site's number counts its element's sites in the structure's order.", "Spin–orbit coupling is left out, which can move the gradients at and beside Pt. In our tests it moved some heavy elements' by next to nothing, and Bi's in Bi₂Se₃ by over half."], "caution": "Some of these results are doubtful; see the notes after them.", "structure": {"cell": {"a": 4.139, "b": 7.278, "c": 12.402}, "sites": [["Mg", "2a", 0, 0, 0], ["Mg", "4i", 0, 0, 0.3419], ["Mg", "4j", 0.5, 0, 0.1706], ["Pt", "4h", 0, 0.2647, 0.5], ["Pt", "8l", 0, 0.2424, 0.1686], ["Ag", "2d", 0.5, 0, 0.5]], "relaxed_in": "r²SCAN", "starting_structure": "a calculated one from the Alexandria database"}, "values": {"sites": {"Mg1": {"Vzz_1e21_V_per_m2": 0.93, "asymmetry": 0.5, "isotope": "25Mg", "quadrupole_coupling_size_MHz": 4.47, "highest_NQR_line_MHz": 1.28}, "Mg2": {"Vzz_1e21_V_per_m2": -0.78, "asymmetry": 0.73, "isotope": "25Mg", "quadrupole_coupling_size_MHz": 3.76, "highest_NQR_line_MHz": 1.04}, "Mg3": {"Vzz_1e21_V_per_m2": -0.86, "asymmetry": 0.14, "isotope": "25Mg", "quadrupole_coupling_size_MHz": 4.13, "highest_NQR_line_MHz": 1.23}, "Pt1": {"Vzz_1e21_V_per_m2": 16.2, "asymmetry": 0.5, "Vzz_axis": "along b"}, "Pt2": {"Vzz_1e21_V_per_m2": 22.9, "asymmetry": 0.18, "Vzz_axis": "at 50° to its shortest bond (to Mg)"}, "Ag": {"Vzz_1e21_V_per_m2": -5.36, "asymmetry": 0.09}}}, "ground_state": {"method": "r²SCAN", "program": "dft", "energy_above_hull_meV_per_atom": 15, "magnetic_order": "none"}, "notes_on_the_results": {"notes": ["By Löwdin's projections in the DFT code, Pt1's d orbitals hold 9.37 electrons, and dxy + dx²−y² − (dxz + dyz)/2 − dz² is −0.07, with z along the axis of Vzz; Pt2's d orbitals hold 9.38 electrons, and dxy + dx²−y² − (dxz + dyz)/2 − dz² is −0.08, with z along the axis of Vzz. These counts move charge from anions to cations, so they compare only between sites with like neighbours, and to about 0.03 electron. A positive imbalance makes Vzz more positive, but uneven p orbitals, which aren't counted, often outweigh it.", "The gradient at Pt1 and Pt2 is what is left of large parts that cancel.", "At Mg1, Mg2, Mg3 and Ag, a coarser mesh of k-points may change the gradient by up to a quarter, or by 0.04 × 10²¹ V/m² where it is small.", "We haven't compared a gradient at Pt1 and Pt2 with measurement, so the known error doesn't cover it."]}, "run_times": {"this_property": ["r²SCAN single point with electric field gradients (12 atoms, 1,080 k-points): 88 s on 4 vCPUs (Intel Xeon).", "r²SCAN single point with electric field gradients on a coarser k-mesh as a check (12 atoms, 480 k-points): 41 s on 4 vCPUs (Intel Xeon).", "r²SCAN single point (12 atoms, 480 k-points): 47 s on 4 vCPUs (AMD EPYC).", "Together these used 12 vCPU-minutes."]}}